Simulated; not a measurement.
{"fragment": "Mo(CH2CHCHCH2)(CH2CHCCH2)", "formula": "MoC8H11", "covered_by": "O*, 9 in the cell, or 8.0 a nm²", "face": "Mo(110)", "about": "Part of a network of reactions for the thermal atomic layer deposition of Mo on itself. The slab was cut from the crystal at rev-vdW-DF2's lattice (a = 3.149 Å), and is 6.7 Å thick, with its lowest 50% of atoms held. In rev-vdW-DF2's tests of this slab with Cl, CO and an adatom, a finer k-mesh than the energies' moved an energy of adsorption by up to 0.03 eV (1.5%), a wider cell (where the site was the same) by 0.02 eV (0.8%), and more held layers by 0.02 eV (0.9%), where the percentages are of those energies' mean size. ", "method": "Plane-wave PAW DFT in our DFT code. rev-vdW-DF2 made the structures and vibrations, from starts that learned potentials proposed, and r²SCAN+rVV10, optB88-vdW and RPBE are single points on those structures. optB88-vdW is close kin to rev-vdW-DF2, so their agreement shows little. RPBE has no dispersion, so it binds large fragments too weakly, to the slab and to each other. A star marks what is adsorbed. Energies are electronic, with no zero-point energy unless they say so. PET-MAD ran with D3 dispersion. The slab is Mo64, with its lowest 32 atoms held, in a cell of 1.12 nm² by 25 Å, with a dipole correction. Its k-mesh is 2×2 shifted for structures and 3×3 for energies, which are extrapolated from a Gaussian smearing of 0.2 eV. Each energy had a search for lower electronic states. rev-vdW-DF2's also tested for a magnet, and the other methods have spin only where it found one. In a bond or a structure the slab's atoms are marked (s) and the layer's (l), and z is from the slab's highest atom under the layer alone. Atoms count as bonded within 1.22 times the sum of their covalent radii plus 0.1 Å, and hollows of different stacking aren't told apart. Wavenumbers are with the slab held still, so by the reduced mass the stretch of a bond to one of its atoms is too low, by up to about half where that atom is much the lighter. The layer is held still too, so the stretch of a heavy atom's bond to one of its light atoms can be several times too low. The layer's copies are spectators, and whatever the equation names is added to them. Every structure has that same count, which stay whole on the slab but are arranged anew, and its energy is taken against the layer alone, as its own search arranged it, which needn't be the lowest way. What is added can squeeze the spectators into the rest of a small cell, which can cost more than on a wide face at this coverage. Only a metal atom that is added, bare or in a complex, may bond to spectators, and not if one of its ligands is their like. Any other bond to one counts as another species, and so as another step. Whether such a layer would form, or last at a process's temperature, isn't tested here.", "the_layer_alone_in_rev-vdW-DF2": {"copies_by_their_bonds": {"O to 3 Mo": 9}}, "known_errors": ["Against 9 binding energies of H, O and small molecules on Ru, Rh and Ir, derived from measurements, the mean absolute error was 0.33 eV (29% of the mean size) in rev-vdW-DF2, 0.49 (43%) in r²SCAN+rVV10, 0.33 (29%) in optB88-vdW and 0.29 (25%) in RPBE. In rev-vdW-DF2, all of them were too strong. RPBE's error is mostly that of NH₃ and two alkanes, which it binds too weakly or not at all. In rev-vdW-DF2, 7 differences between them of over 0.2 eV (0.61 on average) were 25% off, and 100% had the right sign. So rev-vdW-DF2 missed our pass mark (0.2 eV and 25%, with differences under 50% off and 85% right in sign). Trends between faces are barely tested. No measured case had a halogen, a precursor or a large ligand, or was on Mo or a compound.", "In all 26 whole reactions that were checked against tabulated enthalpies (of metal halides, carbonyls and RuO₄), all four methods put the way from the gaseous precursor to the film too far uphill, by a mean 1.6 to 1.9 eV a molecule (47% to 57% of the mean size). Their spread doesn't show this error, and how it's shared among the steps is unknown.", "That check is of clean faces. Among spectators only two values were checked, water's binding among O on Ru and CO's barrier to burning among O on Rh (with 0.44 of a layer, against the measured 0.5), and the mean absolute error was 0.18 eV (20% of the mean size) in rev-vdW-DF2, 0.33 (37%) in r²SCAN+rVV10, 0.18 (21%) in optB88-vdW and 0.27 (30%) in RPBE. These are too few for a pass.", "A lower arrangement may exist. A fragment that is no step's reactant has seldom had such a start.", "Of 161 random states and tops on covered faces, a search twice as long from another seed found one lower by over 0.1 eV for 29 (18%), by 1.12 eV at most, and only a higher one for 25. It found one for 1 of the 2 that had none.", "In 14 random cases with no spin in the narrower cells, VASP's r²SCAN+rVV10 gave the saddles' heights over their two ends within 0.008 eV of this program's on average (1.0% of their mean size), and 0.04 eV at worst."], "search": "The learned potential PET-MAD relaxed 72 starts, and then 32 changes to the lowest. One more had DFT's state on the clean face, held while the spectators settled. Some were set aside, as it bonded to a spectator (4 starts); it broke up (1 start). Another learned potential relaxed the lowest again. DFT relaxed 6 of the proposed structures.", "reaction": "Mo(solid) + 8 CH4(g) → Mo(CH2CHCHCH2)(CH2CHCCH2)* + 10.5 H2(g)", "its_energy_eV": {"covered": {"rev-vdW-DF2": 7.45, "r²SCAN+rVV10": 8.15, "optB88-vdW": 7.64, "RPBE": 10.83, "range": "3.38 eV, 40% of their mean size (0.70 eV without RPBE)", "signs": "agree"}, "clean": {"rev-vdW-DF2": 5.32, "r²SCAN+rVV10": 5.88, "optB88-vdW": 5.52, "RPBE": 8.67}}, "rise_from_the_clean_face_eV": {"rev-vdW-DF2": 2.13, "r²SCAN+rVV10": 2.27, "optB88-vdW": 2.12, "RPBE": 2.16, "range": "0.15 eV, 7% of their mean size (0.15 eV without RPBE)", "signs": "agree"}, "in_rev-vdW-DF2": {"bonded": "Mo to 4 Mo; C to 3 Mo; C to 1 Mo (×2); C to 2 Mo (×2); H to 1 Mo", "bonded_on_the_clean_face": "Mo to 4 Mo; C to 1 Mo (×3); C to 2 Mo (×3); C to 3 Mo (×2); H to 1 Mo", "bonds_to_the_slab_Å": {"Mo1–Mo(s)": [2.57, 2.73, 2.9, 3.0], "C2–Mo(s)": [2.4, 2.47, 2.58], "C5–Mo(s)": [2.6], "C12–Mo(s)": [2.32, 2.49], "C15–Mo(s)": [2.27, 2.3], "C18–Mo(s)": [2.36], "H20–Mo(s)": [1.94]}, "own_bonds_Å": {"Mo1–C5": 2.32, "C2–C5": 1.5, "Mo1–C7": 2.34, "C5–C7": 1.43, "Mo1–C9": 2.35, "C7–C9": 1.4, "Mo1–C15": 2.26, "C12–C15": 1.46, "Mo1–C16": 2.22, "C15–C16": 1.43, "Mo1–C18": 2.21, "C16–C18": 1.44, "C18–H20": 1.19}, "bader_charge_e": -0.97, "bader_charges_e": {"Mo1": 0.8, "C2": -0.41, "C5": -0.26, "C7": -0.1, "C9": -0.19, "C12": -0.3, "C15": -0.51, "C16": -0.12, "C18": -0.35}, "work_function_eV": {"the_layer_alone": 5.43, "with_it": 4.33}, "wavenumbers_cm-1": "73 117 118 174 178 189 205 254 258 285 301 329 330 384 389 412 421 433 489 533 577 604 648 662 717 805 814 865 871 893 944 951 962 1023 1033 1073 1095 1154 1160 1206 1212 1218 1289 1338 1340 1375 1410 1461 1484 1950 2828 2875 2921 2951 2987 3004 3025 3042 3056 3125", "to_the_nearest_spectators_Å": ["H4–O(l) 2.22", "H3–O(l) 2.37", "H14–O(l) 2.54"], "structure_Å": "Mo1 0.00 0.00 1.89; C2 3.50 -0.36 1.79; H3 3.93 0.63 2.03; H4 4.21 -1.08 2.24; C5 2.18 -0.48 2.49; H6 1.90 -1.50 2.79; C7 1.71 0.54 3.38; H8 2.11 1.56 3.27; C9 0.56 0.33 4.14; H10 0.12 1.14 4.72; H11 0.29 -0.68 4.46; C12 -2.63 -2.35 1.84; H13 -3.46 -2.41 2.57; H14 -1.95 -3.22 1.96; C15 -1.98 -1.06 1.67; C16 -2.10 0.01 2.61; H17 -2.38 -0.21 3.65; C18 -1.74 1.33 2.18; H19 -1.61 2.12 2.93; H20 -2.52 1.83 1.42; Mo(s) -1.48 1.41 -0.16; Mo(s) -0.71 -1.24 -0.24; Mo(s) 1.17 1.41 -0.13; Mo(s) 2.01 -1.14 -0.02; Mo(s) 3.87 1.31 -0.14; Mo(s) 4.74 -1.27 -0.06; Mo(s) -2.47 -3.83 -0.16; Mo(s) -3.34 -1.36 -0.13; O(l) 4.45 -2.96 1.09; O(l) 5.40 2.20 1.02; O(l) -2.82 -5.44 1.05"}, "notes": ["Mo(CH2CHCHCH2)(CH2CHCCH2)* is bound differently on the clean face (Mo to 4 Mo; C to 1 Mo (×3); C to 2 Mo (×3); C to 3 Mo (×2); H to 1 Mo), so the two faces' values are of unlike states."], "run_times": ["a search for a fragment's layers with the learned potential PET-MAD (89 atoms): 1,288 s on 16 vCPUs (AMD EPYC).", "anneals by molecular dynamics, and relaxations with a learned potential, and not DFT (73 atoms): 126 s on one shared H100.", "relaxations with a learned potential, and not DFT, 2 runs (73 to 93 atoms): 1 to 2 s each on one shared H100.", "rev-vdW-DF2 relaxation of a slab in our DFT code, 11 runs (73 to 93 atoms): 36 to 285 s each on 16 vCPUs (AMD EPYC, Intel Xeon).", "rev-vdW-DF2 single point on a slab in our DFT code, with a search for lower electronic states, 5 runs (73 to 93 atoms): 22 to 748 s each on 16 vCPUs (AMD EPYC, Intel Xeon).", "a search for a fragment's poses with the learned potential PET-MAD (84 atoms): 740 s on 16 vCPUs (AMD EPYC).", "a search for a fragment's poses among spectators with the learned potential PET-MAD (93 atoms): 454 s on 16 vCPUs (AMD EPYC).", "a search for spectators' places around a held fragment with the learned potential PET-MAD (93 atoms): 120 s on 16 vCPUs (AMD EPYC).", "r²SCAN+rVV10 single point on a slab in our DFT code, with a search for lower electronic states, 2 runs (73 to 93 atoms): 98 to 592 s each on 16 vCPUs (AMD EPYC, Intel Xeon).", "optB88-vdW single point on a slab in our DFT code, with a search for lower electronic states, 2 runs (73 to 93 atoms): 59 to 136 s each on 16 vCPUs (AMD EPYC, Intel Xeon).", "RPBE single point on a slab in our DFT code, with a search for lower electronic states, 2 runs (73 to 93 atoms): 39 to 88 s each on 16 vCPUs (AMD EPYC, Intel Xeon).", "rev-vdW-DF2 force constants of an adsorbate by finite differences in our DFT code, 4 runs (93 atoms): 583 to 887 s each on 16 vCPUs (AMD EPYC, Intel Xeon)."]}